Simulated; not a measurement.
{"formula": "Y2ZnMnO6", "space_group": "P2_1/c", "property": "orbital make-up of the electronic states", "method": {"name": "r²SCAN+U (U = 1.7 eV on Mn), with Löwdin's projections of the states", "program": "our DFT code", "known_error": "In our tests on eleven compounds of Cr to Ni, VASP's U, which acts on other orbitals than our DFT code's, gave the d states 1 to 9 points more of the valence edge, in one made the lowest empty state another band's, and moved the d states' centre up by up to 0.4 eV and the anion's p down by up to 0.6 in the five where those were compared, while another choice of orbitals often changes a share by 10 to 60% of itself."}, "notes": ["Our DFT code projects the states on free atoms' orbitals, made orthogonal by Löwdin's method, and our own script averages over energy, so counts and shares are approximate.", "A shell's centre is the mean energy of the middle 80% of its filled states, over all its element's atoms, and its marks are the means around their 10% and 90% points. Its count includes its share of the bonds, so a formally empty shell has one too.", "What a shell has below the lowest energy that is counted, as in the 2s bands of N, O and F, is left out, so its count can be short.", "In our tests against measurement (in arXiv:1505.05245 and arXiv:2007.11150), r²SCAN put the d states of Zn and Cd 1.6 to 3.2 eV too high.", "Energies are from the valence-band top, and states are counted down to −12 eV, or −17 for Zn 3d. A shell may have gaps between its marks, so its centre is a mean and needn't be a level. Weight in a distant band can pull a mark far out, and the centre too.", "The U lowers the filled states of the shell that it acts on and raises the empty ones, so these figures depend on its size.", "The shares of the highest filled and the lowest empty state are means over any states that are degenerate with them. Those within 0.3 eV can differ, since a flatter band nearby can outweigh that state.", "The rest of the states lies in shells that aren't named, such as most elements' outer s, or in no orbital, as between the atoms. Most metals' empty p shells aren't projected on, so their neighbours' counts and shares take in part of that weight.", "The d shell of Y is wide enough to take in part of the neighbours' states, so its weight in the filled states can be too high.", "The remaining notes are on the crystal's structure and ground state.", "In our tests on oxides, the gap in r²SCAN with a U missed measured ones by 0.5 eV on average, and was about as often too wide as too narrow.", "r²SCAN+U can choose the wrong magnetic order, or give one to a crystal that really has none."], "structure": {"cell": {"a": 5.246, "b": 5.579, "c": 9.141, "beta": 124.71}, "sites": [["Y", "4e", 0.2298, 0.0713, 0.7487], ["Zn", "2a", 0, 0, 0], ["Mn", "2d", 0.5, 0, 0.5], ["O", "4e", 0.1518, 0.184, 0.4478], ["O", "4e", 0.2627, 0.7095, 0.4416], ["O", "4e", 0.3685, 0.0381, 0.2599]], "relaxed_in": "r²SCAN+U (U = 1.7 eV on Mn)", "starting_structure": "a calculated one from the Alexandria database"}, "values": {"filled_shells": {"Y 4d": {"electrons_per_atom": 1.2, "centre_eV": -2.81, "lower_mark_eV": -5.1, "upper_mark_eV": -0.9}, "Zn 3d": {"electrons_per_atom": 9.9, "centre_eV": -4.37, "lower_mark_eV": -5.3, "upper_mark_eV": -1.9}, "Mn 3d": {"electrons_per_atom": 4.8, "centre_eV": -3.58, "lower_mark_eV": -5.3, "upper_mark_eV": -0.9}, "O 2p": {"electrons_per_atom": 5.0, "centre_eV": -2.23, "lower_mark_eV": -4.9, "upper_mark_eV": -0.4}}, "shares_within_0.3_eV_of_the_valence_band_top_percent": {"O 2p": 81, "Zn 3d": 11, "Mn 3d": 4, "Y 4d": 2, "the rest": 3}, "shares_within_0.3_eV_of_the_conduction_band_bottom_percent": {"Mn 3d": 50, "O 2p": 34, "Y 4d": 4, "the rest": 12}, "shares_of_the_highest_filled_state_percent": {"O 2p": 82, "Zn 3d": 15, "Y 4d": 2, "the rest": 2}, "shares_of_the_lowest_empty_state_percent": {"Mn 3d": 50, "O 2p": 31, "Y 4d": 4, "the rest": 14}, "other_spins_edge_below_the_valence_band_top_eV": 0.03, "other_spins_edge_above_the_conduction_band_bottom_eV": 0.95, "top_and_bottom_have_opposite_spins": false}, "ground_state": {"method": "r²SCAN+U", "program": "our DFT code", "energy_above_hull_meV_per_atom": 0, "magnetic_order": "ferromagnetic"}, "run_times": {"this_property": ["Our DFT code, r²SCAN+U single point with density of states (20 atoms, 100 k-points, 880-point k-mesh for the density of states, spin-polarised): 75 s on 16 vCPUs (AMD EPYC)."]}}